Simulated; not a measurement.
{"formula": "Rb4La3BiSe8", "space_group": "R-3m", "property": "band gap under pressure", "method": {"name": "r²SCAN+rVV10, from cells of slightly less and more volume with the shape and atoms relaxed, at 0 K", "program": "dft", "known_error": "In our tests of r²SCAN on nine mostly stiff crystals without moments, the gap's dE/d ln V was on average 1.0 eV from the measured one and its dE/dP 7 meV per GPa, though a soft crystal's error per GPa can be many times that."}, "notes": ["The slopes leave out spin–orbit coupling, which can change them.", "The remaining notes are on the crystal's structure and ground state.", "Without spin–orbit coupling, the gap in r²SCAN+rVV10 of a compound of Pb, Bi or Po can be far wider than the real one, as it is in PbTe and Bi₂Te₃.", "With spin–orbit coupling a gap in r²SCAN+rVV10 is usually too narrow, so it needn't be nearer the real one than the gap without."], "structure": {"cell": {"a": 8.808, "c": 23.675}, "sites": [["Rb", "3a", 0, 0, 0], ["Rb", "9e", 0.5, 0, 0], ["La", "9d", 0.5, 0, 0.5], ["Bi", "3b", 0, 0, 0.5], ["Se", "6c", 0, 0, 0.2352], ["Se", "18h", 0.1646, 0.8354, 0.5683]], "relaxed_in": "r²SCAN+rVV10", "starting_structure": "a calculated one from the Alexandria database"}, "values": {"gap_slope_with_pressure_meV_per_GPa": null, "gap_slope_with_log_volume_eV": null, "least_direct_gap_slope_with_log_volume_eV": null, "hydrostatic_bulk_modulus_GPa": 36.7}, "ground_state": {"method": "r²SCAN+rVV10", "program": "dft", "energy_above_hull_meV_per_atom": 3, "band_gap_eV": 2.7, "band_gap_with_spin_orbit_eV": 2.17, "magnetic_order": "none"}, "notes_on_the_results": {"notes": ["With 2% less and more volume (steps of 0.02 in ln V), and the shape and atoms relaxed, the pressure changes by +0.77 and −0.70 GPa, which is a bulk modulus of 36.7 GPa. Each 1% of volume changes a by 0.30% and c by 0.40%.", "The r²SCAN+rVV10 gap changes by +3 meV when squeezed and by −21 meV when stretched. Those make no single slope, as the bottom of the conduction bands moves to another k-point when squeezed. The squeezed side alone gives a dE/d ln V of −0.16 eV and the stretched side −1.05, and neither counts as a result.", "The least direct gap is given no slope, since the cell folds the bands of a smaller one."]}, "run_times": {"this_property": ["r²SCAN+rVV10 relaxation in a fixed cell, 5 runs (16 atoms, 108 k-points): from 15 s (1 step) to 23 s (3 steps) on 16 vCPUs (Intel Xeon), summing to 87 s.", "r²SCAN+rVV10 single point with band energies, 3 runs (16 atoms, 25 k-points): from 7 s (bands at 24 k-points) to 12 s (bands at 25 k-points) on 16 vCPUs, summing to 27 s.", "Together these used 30 vCPU-minutes."]}}